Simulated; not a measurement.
{"material": "amorphous SiO₂/largely crystalline HfO₂ with an oxide layer of 75% Sn and 25% Y", "family": "dipole layers between amorphous silica and largely crystalline hafnia", "design": {"dopant": "Sn", "codopant": "Y", "share": 25}, "added_cations_1e14_per_cm2": {"Sn": 5.44, "Y": 1.81}, "method": "Learned potentials made this structure. NEP89 quenched the two films, and PET-MAD relaxed them, and then, with every mass set to 25 u, melted the middle of the stack at 5000 K, held it at 3200 K for 4.5 ps, cooled it to 1400 K in 9 ps and then to 100 K, and relaxed it. r²SCAN at 500 eV (PAW, Γ point, dipole correction) then relaxed it for up to 12 steps, towards 0.12 eV/Å. Atoms tagged 0 stayed where the potentials put them, and those tagged 2 moved as one body. The undoped stacks' and crystalline oxides' values were calculated beforehand in the DFT code, with the same PAW files. A threshold shift is the vacuum step of a blank, which is the same stack with a layer of HfO₂, less this stack's.", "check_against_measurements": "This method missed its check: for six elements, differences between mean shifts were 0.32 V off, where 0.25 was allowed and predicting no change gives 0.44. That supports a large change's direction, and not its size. The other quantities are unchecked. No measured shift was compared for Sn. Measured with Y alone, in other stacks: −0.14 V for 0.1 nm of its oxide, and −0.22 V for 0.7 nm (Zheng et al., IEEE Transactions on Electron Devices, 2022).", "limits": "There is no silicon channel, gate metal or fixed charge, and the layer was put at the interface by hand. The potentials have no explicit long-range electrostatics. PET-MAD's energies favour large dipoles more than r²SCAN's do, so it probably exaggerates differences between layers. The slab's free faces can set its gap. The melt's height is fixed by an assumed volume for each oxide, which the added thickness mostly repeats.", "note": "This is one small glass. Its step scatters from glass to glass by 0.6 to 1.2 V, depending on the layer, so only the mean of many is a prediction. A state's shares are as the DFT code divides it among the atoms, and another division would give other shares.", "zero_of_the_shifts": "The blank only adds HfO₂ to HfO₂, which should shift nothing, yet its vacuum step lies 0.26 ± 0.05 V from that of the stack with no layer, for an unknown cause. So the zero of these shifts is unsure by about that much, and those from the blank were mostly more negative than the measured ones. This layer's mean shift is negative from the blank and positive from the stack with no layer, so the calculation doesn't show which way it moves a threshold.", "threshold_shift_of_all_cells_V": {"mean": -0.056, "standard_error": 0.067, "cells": 123, "mean_from_the_stack_with_no_layer": 0.187}, "r2SCAN": {"vacuum_step_hafnia_less_silica_eV": -2.515, "slab_gap_eV": 2.657, "highest_filled_state_shares": {"O": 0.96, "Si": 0.03, "Hf": 0.0, "Sn": 0.0, "Y": 0.0}, "lowest_empty_state_shares": {"O": 0.58, "Si": 0.02, "Hf": 0.06, "Sn": 0.34, "Y": 0.01}, "threshold_shift_V": 0.944, "largest_force_left_eV_per_angstrom": 0.091, "dopants": {"Sn": {"effective_coordination_number": 4.37, "oxygen_bond_angstrom": 1.993, "share_of_its_oxygens_on_Si": 0.48, "share_of_its_oxygens_on_Hf": 0.33}, "Y": {"effective_coordination_number": 5.06, "oxygen_bond_angstrom": 2.216, "share_of_its_oxygens_on_Si": 0.09, "share_of_its_oxygens_on_Hf": 0.73}}, "Si_O_Si_bridges": 41, "oxygens_on_one_Si": 14, "O_O_bonds": 0}, "structure_from_the_learned_potentials": {"cell_angstrom": [10.5, 10.5, 29.0], "elements": "O Si Si O O Si Si O O Si O O O O O O Si Si O O O O O Si O O O O O Si O O Si Si Si O O O O O Si O Si O O Si O Si O O O O O O Si Si Si O Si O Si O O O O O Si Si Si O O O O O O O Hf O O Hf Hf O Hf O Hf O O Hf O O O Hf O O Hf O Hf O O Hf O O O O Hf O O O Hf Hf O O O Hf O Hf O Hf O O O Hf O Hf O Hf O O O Hf O O Hf O O Hf O Hf O O O Hf O O O O O O Sn O O Sn Y O O Sn O Sn O Sn O O O Sn O Y O", "tags": "01110110100100100000110011110000010110001101001101000110001101001101100012212112121121211212222111121122221221122221211121122112121112212211212211111111111111111111111", "positions_angstrom": [[3.617, 1.126, 7.178], [9.65, 1.581, 11.681], [9.983, 3.601, 16.346], [7.474, 0.846, 9.684], [2.63, 7.328, 5.352], [7.509, 6.753, 11.37], [2.867, 3.931, 13.012], [6.095, 4.151, 5.589], [2.223, 7.462, 12.126], [1.507, 3.139, 5.974], [9.418, 0.23, 5.806], [1.947, 8.387, 9.738], [2.141, 4.634, 5.736], [0.182, 6.115, 5.798], [6.098, 2.999, 9.988], [10.441, 2.784, 5.642], [6.279, 2.517, 5.779], [1.749, 6.162, 6.128], [7.219, 9.412, 6.657], [8.988, 1.961, 7.728], [2.333, 10.066, 11.835], [9.193, 1.001, 18.256], [2.459, 2.173, 5.078], [8.832, 9.543, 6.758], [7.42, 7.078, 12.919], [4.297, 8.575, 10.781], [0.392, 6.254, 10.583], [6.843, 0.243, 14.52], [9.32, 8.074, 6.362], [2.61, 7.685, 8.447], [4.846, 8.746, 6.119], [6.202, 2.205, 7.378], [6.778, 5.261, 6.579], [1.264, 6.159, 11.932], [9.443, 6.507, 6.734], [9.981, 0.979, 10.184], [8.323, 2.526, 11.488], [1.699, 2.822, 7.569], [9.465, 6.393, 8.365], [7.808, 2.2, 5.327], [0.425, 6.277, 14.838], [6.027, 6.65, 10.666], [3.26, 8.761, 5.895], [8.369, 5.439, 10.782], [5.09, 1.649, 5.062], [9.194, 1.832, 6.104], [2.19, 4.826, 11.856], [2.711, 8.66, 11.147], [9.324, 9.931, 8.257], [8.56, 7.775, 10.532], [3.969, 6.852, 8.761], [2.619, 8.9, 7.373], [6.53, 4.688, 8.079], [3.883, 4.821, 13.895], [6.951, 1.909, 10.82], [3.077, 2.262, 8.206], [6.088, 8.315, 7.025], [6.265, 6.781, 6.534], [9.396, 6.457, 9.98], [3.602, 2.68, 12.24], [3.602, 1.123, 5.548], [5.992, 1.256, 11.937], [8.343, 5.433, 6.235], [1.749, 6.509, 7.735], [0.823, 2.734, 16.617], [0.366, 5.989, 13.254], [5.746, 3.326, 8.456], [8.93, 0.833, 8.951], [5.093, 7.575, 9.756], [5.972, 8.356, 8.657], [3.092, 10.142, 5.045], [4.138, 3.494, 8.306], [1.335, 0.832, 18.258], [0.279, 7.893, 21.932], [0.328, 9.644, 23.886], [1.657, 7.651, 18.449], [1.694, 9.642, 22.412], [9.837, 8.538, 17.926], [5.856, 2.978, 14.96], [6.943, 2.636, 22.43], [0.174, 7.909, 19.762], [5.531, 0.891, 21.942], [7.904, 2.555, 18.615], [3.831, 1.273, 18.848], [9.534, 4.387, 23.522], [3.586, 0.863, 14.294], [8.386, 9.64, 23.952], [0.05, 4.446, 19.786], [4.0, 5.636, 16.815], [8.054, 4.386, 22.143], [9.478, 6.186, 19.403], [6.943, 6.137, 22.43], [3.129, 9.641, 23.946], [8.388, 6.14, 23.952], [1.694, 2.642, 22.409], [6.791, 9.62, 20.235], [5.485, 7.901, 19.724], [3.347, 2.629, 16.459], [1.408, 4.552, 18.312], [6.946, 9.638, 22.425], [1.384, 9.648, 20.288], [4.322, 9.511, 20.055], [5.573, 2.636, 23.902], [5.527, 4.385, 21.944], [1.692, 6.143, 22.411], [2.809, 7.893, 22.128], [9.263, 2.77, 20.071], [8.057, 7.888, 22.138], [9.533, 7.889, 23.522], [5.462, 4.519, 19.884], [6.756, 6.136, 20.196], [5.528, 7.882, 21.943], [8.387, 2.636, 23.955], [9.535, 0.889, 23.52], [5.573, 6.134, 23.902], [2.0, 1.632, 15.21], [0.277, 4.391, 21.93], [5.416, 0.723, 19.853], [8.859, 2.614, 15.668], [8.619, 9.721, 16.09], [0.33, 2.642, 23.887], [2.366, 2.646, 18.297], [6.466, 2.628, 20.234], [4.276, 4.39, 23.524], [5.572, 9.638, 23.893], [2.835, 6.016, 18.686], [1.407, 6.062, 20.35], [2.811, 0.89, 22.126], [9.38, 9.638, 20.056], [4.276, 7.889, 23.524], [6.709, 4.315, 18.262], [4.138, 7.85, 18.003], [0.046, 0.877, 19.816], [2.807, 4.394, 22.128], [0.329, 6.14, 23.888], [8.129, 9.715, 18.465], [0.282, 0.896, 21.93], [4.277, 0.889, 23.522], [5.141, 8.011, 15.04], [1.361, 2.653, 20.198], [8.06, 0.888, 22.135], [7.852, 6.032, 18.097], [3.13, 2.641, 23.938], [3.13, 6.143, 23.943], [7.684, 6.314, 16.244], [0.333, 0.381, 15.161], [7.021, 7.937, 18.303], [4.255, 6.252, 20.064], [4.432, 4.115, 15.649], [10.286, 4.976, 15.569], [2.822, 1.496, 9.572], [8.756, 0.81, 14.8], [7.285, 7.918, 14.869], [2.238, 9.256, 16.297], [10.01, 7.616, 15.067], [3.544, 7.608, 15.98], [1.859, 3.198, 14.08], [2.292, 1.449, 11.396], [0.606, 2.243, 12.0], [5.416, 1.397, 13.807], [1.902, 6.6, 15.412], [9.271, 0.576, 12.892], [9.261, 4.042, 17.8], [0.167, 9.114, 16.184], [6.713, 0.849, 18.286], [2.772, 9.68, 18.555], [3.79, 3.99, 19.007]]}, "structure_after_r2SCAN": {"cell_angstrom": [10.5, 10.5, 29.0], "elements": "O Si Si O O Si Si O O Si O O O O O O Si Si O O O O O Si O O O O O Si O O Si Si Si O O O O O Si O Si O O Si O Si O O O O O O Si Si Si O Si O Si O O O O O Si Si Si O O O O O O O Hf O O Hf Hf O Hf O Hf O O Hf O O O Hf O O Hf O Hf O O Hf O O O O Hf O O O Hf Hf O O O Hf O Hf O Hf O O O Hf O Hf O Hf O O O Hf O O Hf O O Hf O Hf O O O Hf O O O O O O Sn O O Sn Y O O Sn O Sn O Sn O O O Sn O Y O", "tags": "01110110100100100000110011110000010110001101001101000110001101001101100012212112121121211212222111121122221221122221211121122112121112212211212211111111111111111111111", "positions_angstrom": [[3.617, 1.126, 7.178], [9.666, 1.591, 11.669], [10.143, 3.506, 16.302], [7.503, 0.831, 9.679], [2.63, 7.328, 5.352], [7.545, 6.721, 11.346], [3.015, 3.881, 12.915], [6.095, 4.151, 5.589], [2.217, 7.447, 12.122], [1.507, 3.139, 5.974], [9.418, 0.23, 5.806], [1.938, 8.377, 9.738], [2.141, 4.634, 5.736], [0.182, 6.115, 5.798], [6.101, 2.973, 9.988], [10.441, 2.784, 5.642], [6.279, 2.517, 5.779], [1.749, 6.162, 6.128], [7.219, 9.412, 6.657], [8.988, 1.961, 7.728], [2.329, 10.053, 11.838], [9.416, 0.872, 18.207], [2.459, 2.173, 5.078], [8.832, 9.543, 6.758], [7.478, 7.011, 12.904], [4.289, 8.551, 10.782], [0.432, 6.185, 10.552], [6.986, 0.111, 14.523], [9.32, 8.074, 6.362], [2.61, 7.685, 8.447], [4.846, 8.746, 6.119], [6.202, 2.205, 7.378], [6.778, 5.261, 6.579], [1.326, 6.103, 11.885], [9.443, 6.507, 6.734], [10.006, 0.999, 10.174], [8.332, 2.518, 11.491], [1.699, 2.822, 7.569], [9.465, 6.393, 8.365], [7.808, 2.2, 5.327], [0.561, 6.164, 14.767], [6.057, 6.664, 10.659], [3.26, 8.761, 5.895], [8.389, 5.406, 10.754], [5.09, 1.649, 5.062], [9.194, 1.832, 6.104], [2.32, 4.822, 11.807], [2.704, 8.648, 11.142], [9.324, 9.931, 8.257], [8.618, 7.741, 10.549], [3.969, 6.852, 8.761], [2.619, 8.9, 7.373], [6.53, 4.688, 8.079], [4.099, 4.715, 13.779], [6.974, 1.89, 10.801], [3.077, 2.262, 8.206], [6.088, 8.315, 7.025], [6.265, 6.781, 6.534], [9.432, 6.422, 9.972], [3.651, 2.604, 12.125], [3.602, 1.123, 5.548], [6.056, 1.172, 11.916], [8.343, 5.433, 6.235], [1.749, 6.509, 7.735], [0.977, 2.634, 16.548], [0.423, 5.864, 13.193], [5.746, 3.326, 8.456], [8.95, 0.837, 8.939], [5.099, 7.567, 9.75], [5.972, 8.356, 8.657], [3.092, 10.142, 5.045], [4.138, 3.494, 8.306], [1.553, 0.714, 18.162], [0.501, 7.765, 21.856], [0.55, 9.516, 23.811], [1.878, 7.514, 18.378], [1.916, 9.514, 22.336], [10.073, 8.437, 17.858], [6.01, 2.842, 14.896], [7.165, 2.507, 22.354], [0.398, 7.787, 19.687], [5.754, 0.762, 21.866], [8.128, 2.43, 18.533], [4.052, 1.157, 18.778], [9.756, 4.258, 23.446], [3.716, 0.756, 14.264], [8.609, 9.512, 23.876], [0.272, 4.332, 19.715], [4.156, 5.503, 16.718], [8.276, 4.257, 22.068], [9.704, 6.079, 19.344], [7.165, 6.008, 22.354], [3.352, 9.512, 23.87], [8.61, 6.012, 23.876], [1.916, 2.513, 22.333], [7.013, 9.506, 20.166], [5.7, 7.78, 19.637], [3.512, 2.53, 16.376], [1.626, 4.424, 18.246], [7.168, 9.509, 22.35], [1.618, 9.532, 20.204], [4.548, 9.386, 19.952], [5.795, 2.508, 23.826], [5.749, 4.257, 21.868], [1.915, 6.014, 22.336], [3.031, 7.764, 22.052], [9.485, 2.652, 19.993], [8.279, 7.759, 22.062], [9.755, 7.76, 23.446], [5.686, 4.389, 19.809], [6.982, 6.004, 20.12], [5.75, 7.753, 21.867], [8.609, 2.507, 23.879], [9.757, 0.761, 23.445], [5.796, 6.006, 23.827], [2.13, 1.574, 15.122], [0.499, 4.263, 21.854], [5.639, 0.602, 19.772], [8.97, 2.502, 15.717], [8.784, 9.617, 16.066], [0.552, 2.513, 23.812], [2.591, 2.523, 18.235], [6.698, 2.5, 20.157], [4.498, 4.261, 23.448], [5.794, 9.51, 23.817], [3.055, 5.884, 18.618], [1.638, 5.931, 20.28], [3.033, 0.762, 22.05], [9.604, 9.5, 19.997], [4.498, 7.76, 23.448], [6.915, 4.192, 18.18], [4.351, 7.718, 17.91], [0.278, 0.744, 19.737], [3.029, 4.266, 22.052], [0.551, 6.012, 23.812], [8.344, 9.593, 18.399], [0.504, 0.767, 21.854], [4.499, 0.76, 23.446], [5.248, 7.949, 14.978], [1.584, 2.523, 20.127], [8.282, 0.76, 22.059], [8.068, 5.901, 18.025], [3.352, 2.513, 23.863], [3.352, 6.015, 23.867], [7.85, 6.212, 16.187], [0.475, 0.284, 15.086], [7.244, 7.817, 18.244], [4.491, 6.125, 19.98], [4.591, 3.998, 15.536], [10.416, 4.875, 15.516], [2.813, 1.449, 9.544], [8.888, 0.718, 14.796], [7.381, 7.835, 14.831], [2.394, 9.102, 16.22], [10.19, 7.527, 15.008], [3.672, 7.459, 15.905], [2.031, 3.163, 14.028], [2.265, 1.428, 11.351], [0.616, 2.257, 12.012], [5.551, 1.239, 13.79], [2.07, 6.433, 15.284], [9.318, 0.562, 12.874], [9.471, 3.965, 17.766], [0.346, 9.021, 16.105], [6.931, 0.722, 18.204], [2.992, 9.556, 18.455], [4.009, 3.87, 18.942]]}, "run_times": ["melt and quench of 2 cells with the learned potential PET-MAD, 64 runs (167 atoms): 2,192 to 5,399 s each on 4 vCPUs (AMD EPYC, Intel Xeon).", "r²SCAN relaxation, 127 runs (167 atoms): 117 to 1,279 s each on 16 vCPUs (AMD EPYC, Intel Xeon).", "HSE06 single point, 4 runs (167 atoms): 496 to 995 s each on 16 vCPUs (AMD EPYC, Intel Xeon)."]}